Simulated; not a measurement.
{"material": "amorphous Hf₀.₇Ge₀.₃O₂ on GaN", "family": "amorphous insulators on GaN and silicon carbide", "design": {"channel": "GaN", "host": "Hf", "guest": "Ge", "share": 0.3, "nitrogen": 0}, "what": "one periodic stack of amorphous Hf₀.₇Ge₀.₃O₂ and GaN(0001), with two interfaces", "formula": "Ga120Hf26Ge11H18N120O83", "method": "Quenched from the melt with the learned potential PET-MAD, and partly relaxed in r²SCAN with the channel's inner planes held. The barriers use this stack's line-up, HSE06 edges for the channel, and dielectric-dependent PBE0 edges for the vibrating glass. The channel is two mirrored halves, whose backs are capped with hydrogen and face each other across a gap.", "check_against_measurements": {"summary": "Barriers for holes were compared with 18 photoemission values from three groups, mostly of simple oxides on GaN. A change of insulator within one group's values was 0.63 eV off, against 1.03 eV for predicting no change, but among the metal oxides alone it was hardly better than predicting no change. Barriers for electrons failed the same check (1.6 eV off, no better than no change), and oxynitrides, the interface's own dipole and the other properties are unchecked.", "properties": {"barrier for holes": {"bar": "missed, with an error in a change of 0.63 eV, where 0.5 was allowed and predicting no change gives 1.03", "least_change_taken_as_resolved": "0.65 eV"}}, "failed": {"barrier for electrons": "an error in a change of 1.63 eV, against a bar of 0.50 and 1.60 for predicting no change"}}, "known_limit": "Against 12 measured cases on GaN and SiC, ten of this method's conduction edges were within about 0.8 eV, as often high as low. MgO's was about 3 eV too low, and that of an oxide of Al and Ti 1.5 eV too high. So a change in the barrier for electrons between insulators was no better than predicting none.", "caveats": ["By our own rule, a cell is partly crystallised if its cations' strongest Bragg peak is over half a perfect crystal's. Glassy ones have 0.15 to 0.4 of it, and some lie between.", "The hybrid's gaps of these glasses can miss those of real films by about 2 eV either way. Silica's is 9.9 eV against a measured 8.9 (Afanas'ev and Stesmans, 2000), and MgO's barriers on GaN are 2.3 eV for holes and 0.1 for electrons, against a measured 1.2 and 2.8 (Supardan and colleagues, 2019)."], "against_photoemission": "This very pair wasn't compared. In the check's HfO₂ on GaN, the barrier for holes is 0.31 eV above the median of 2 series of measurements (whose values span 1.3 eV). This design may miss by another amount.", "quench_ps": 13.8, "partly_crystallised": false, "strongest_bragg_peak_of_the_cations": 0.262, "barriers_ev": {"electrons": 1.757, "holes": 1.144}, "r2scan_gap_at_one_k_point_ev": 2.395, "largest_force_left_ev_angstrom": 0.058, "structure_from_learned_potential": {"lattice_angstrom": [[9.567, 5.524, 0.0], [-9.567, 5.524, 0.0], [0.0, 0.0, 46.098]], "sites_fractional": [["Ga", 0.0043, 0.5029, 0.6072], ["Ga", 0.1705, 0.832, 0.6099], ["Ga", 0.9995, 0.9995, 0.6066], ["Ga", 0.1646, 0.3322, 0.6056], ["Ga", 0.3347, 0.6643, 0.6069], ["Ga", 0.3329, 0.1674, 0.6088], ["Ga", 0.5006, 0.4986, 0.6074], ["Ga", 0.6647, 0.8342, 0.6076], ["Ga", 0.5041, 0.0003, 0.6103], ["Ga", 0.6667, 0.3337, 0.6097], ["Ga", 0.8325, 0.6655, 0.6099], ["Ga", 0.83, 0.1664, 0.6063], ["N", 0.1691, 0.6669, 0.5937], ["N", 0.3361, 0.0009, 0.5963], ["N", 0.1657, 0.1655, 0.5937], ["N", 0.3328, 0.4961, 0.5937], ["N", 0.4994, 0.8335, 0.5942], ["N", 0.4992, 0.3315, 0.5945], ["N", 0.6678, 0.6682, 0.5945], ["N", 0.8329, 0.0001, 0.594], ["N", 0.6645, 0.168, 0.5944], ["N", 0.8361, 0.5018, 0.5954], ["N", 0.0017, 0.8317, 0.5958], ["N", 0.9988, 0.3335, 0.5935], ["Ga", 0.1669, 0.6669, 0.552], ["Ga", 0.334, 1.0, 0.5533], ["Ga", 0.1671, 0.1664, 0.5517], ["Ga", 0.3337, 0.4998, 0.5517], ["Ga", 0.5, 0.834, 0.5522], ["Ga", 0.5, 0.3327, 0.5524], ["Ga", 0.6673, 0.6671, 0.5524], ["Ga", 0.8332, 0.9999, 0.5518], ["Ga", 0.6655, 0.1669, 0.5524], ["Ga", 0.8333, 0.5001, 0.5528], ["Ga", 0.0003, 0.8322, 0.5529], ["Ga", 0.9997, 0.3336, 0.5515], ["N", 0.0, 0.5, 0.5384], ["N", 0.1667, 0.8333, 0.5384], ["N", 0.0, 0.0, 0.5384], ["N", 0.1667, 0.3333, 0.5384], ["N", 0.3333, 0.6667, 0.5384], ["N", 0.3333, 0.1667, 0.5384], ["N", 0.5, 0.5, 0.5384], ["N", 0.6667, 0.8333, 0.5384], ["N", 0.5, 0.0, 0.5384], ["N", 0.6667, 0.3333, 0.5384], ["N", 0.8333, 0.6667, 0.5384], ["N", 0.8333, 0.1667, 0.5384], ["Ga", 0.0, 0.5, 0.496], ["Ga", 0.1667, 0.8333, 0.496], ["Ga", 0.0, 0.0, 0.496], ["Ga", 0.1667, 0.3333, 0.496], ["Ga", 0.3333, 0.6667, 0.496], ["Ga", 0.3333, 0.1667, 0.496], ["Ga", 0.5, 0.5, 0.496], ["Ga", 0.6667, 0.8333, 0.496], ["Ga", 0.5, 0.0, 0.496], ["Ga", 0.6667, 0.3333, 0.496], ["Ga", 0.8333, 0.6667, 0.496], ["Ga", 0.8333, 0.1667, 0.496], ["N", 0.1667, 0.6667, 0.4821], ["N", 0.3333, 1.0, 0.4821], ["N", 0.1667, 0.1667, 0.4821], ["N", 0.3333, 0.5, 0.4821], ["N", 0.5, 0.8333, 0.4821], ["N", 0.5, 0.3333, 0.4821], ["N", 0.6667, 0.6667, 0.4821], ["N", 0.8333, 1.0, 0.4821], ["N", 0.6667, 0.1667, 0.4821], ["N", 0.8333, 0.5, 0.4821], ["N", 0.0, 0.8333, 0.4821], ["N", 1.0, 0.3333, 0.4821], ["Ga", 0.1667, 0.6667, 0.4396], ["Ga", 0.3333, 1.0, 0.4396], ["Ga", 0.1667, 0.1667, 0.4396], ["Ga", 0.3333, 0.5, 0.4396], ["Ga", 0.5, 0.8333, 0.4396], ["Ga", 0.5, 0.3333, 0.4396], ["Ga", 0.6667, 0.6667, 0.4396], ["Ga", 0.8333, 1.0, 0.4396], ["Ga", 0.6667, 0.1667, 0.4396], ["Ga", 0.8333, 0.5, 0.4396], ["Ga", 0.0, 0.8333, 0.4396], ["Ga", 1.0, 0.3333, 0.4396], ["N", 0.0, 0.5, 0.4257], ["N", 0.1667, 0.8333, 0.4257], ["N", 0.0, 0.0, 0.4257], ["N", 0.1667, 0.3333, 0.4257], ["N", 0.3333, 0.6667, 0.4257], ["N", 0.3333, 0.1667, 0.4257], ["N", 0.5, 0.5, 0.4257], ["N", 0.6667, 0.8333, 0.4257], ["N", 0.5, 0.0, 0.4257], ["N", 0.6667, 0.3333, 0.4257], ["N", 0.8333, 0.6667, 0.4257], ["N", 0.8333, 0.1667, 0.4257], ["Ga", 0.0, 0.5, 0.3833], ["Ga", 0.1667, 0.8333, 0.3833], ["Ga", 0.0, 0.0, 0.3833], ["Ga", 0.1667, 0.3333, 0.3833], ["Ga", 0.3333, 0.6667, 0.3833], ["Ga", 0.3333, 0.1667, 0.3833], ["Ga", 0.5, 0.5, 0.3833], ["Ga", 0.6667, 0.8333, 0.3833], ["Ga", 0.5, 0.0, 0.3833], ["Ga", 0.6667, 0.3333, 0.3833], ["Ga", 0.8333, 0.6667, 0.3833], ["Ga", 0.8333, 0.1667, 0.3833], ["N", 0.1667, 0.6667, 0.3694], ["N", 0.3333, 1.0, 0.3694], ["N", 0.1667, 0.1667, 0.3694], ["N", 0.3333, 0.5, 0.3694], ["N", 0.5, 0.8333, 0.3694], ["N", 0.5, 0.3333, 0.3694], ["N", 0.6667, 0.6667, 0.3694], ["N", 0.8333, 1.0, 0.3694], ["N", 0.6667, 0.1667, 0.3694], ["N", 0.8333, 0.5, 0.3694], ["N", 0.0, 0.8333, 0.3694], ["N", 1.0, 0.3333, 0.3694], ["H", 0.3333, 1.0, 0.3473], ["H", 0.1667, 0.1667, 0.3473], ["H", 0.3333, 0.5, 0.3473], ["H", 0.5, 0.8333, 0.3473], ["H", 0.6667, 0.6667, 0.3473], ["H", 0.6667, 0.1667, 0.3473], ["H", 0.8333, 0.5, 0.3473], ["H", 0.0, 0.8333, 0.3473], ["H", 1.0, 0.3333, 0.3473], ["Ga", 0.9983, 0.4987, 0.0001], ["Ga", 0.1625, 0.8314, 0.9996], ["Ga", 0.9963, 0.0004, 0.001], ["Ga", 0.1603, 0.3293, 0.9992], ["Ga", 0.3304, 0.6637, 0.0004], ["Ga", 0.3294, 0.1603, 0.0029], ["Ga", 0.4947, 0.4947, 0.0007], ["Ga", 0.662, 0.8296, 0.9998], ["Ga", 0.4959, 0.9938, 0.9991], ["Ga", 0.6622, 0.3269, 0.9991], ["Ga", 0.8273, 0.6633, 0.0017], ["Ga", 0.8271, 0.1647, 0.0017], ["N", 0.1633, 0.6663, 0.0142], ["N", 0.3303, 0.9934, 0.0143], ["N", 0.1642, 0.1662, 0.0146], ["N", 0.329, 0.4933, 0.0138], ["N", 0.4973, 0.8295, 0.014], ["N", 0.498, 0.3305, 0.0138], ["N", 0.6604, 0.6617, 0.0143], ["N", 0.828, 0.9968, 0.014], ["N", 0.6601, 0.1628, 0.0145], ["N", 0.8282, 0.4953, 0.0132], ["N", 0.9941, 0.8314, 0.014], ["N", 0.9959, 0.3318, 0.0143], ["Ga", 0.1664, 0.667, 0.0562], ["Ga", 0.3333, 0.9983, 0.0564], ["Ga", 0.1663, 0.1673, 0.0567], ["Ga", 0.3326, 0.4988, 0.0562], ["Ga", 0.4998, 0.8331, 0.0561], ["Ga", 0.5005, 0.3335, 0.0564], ["Ga", 0.6657, 0.6663, 0.0566], ["Ga", 0.8325, 0.9993, 0.0564], ["Ga", 0.6654, 0.1661, 0.0564], ["Ga", 0.8327, 0.4988, 0.056], ["Ga", 0.9999, 0.8334, 0.0564], ["Ga", 1.0, 0.3335, 0.0564], ["N", 0.0, 0.5, 0.0702], ["N", 0.1667, 0.8333, 0.0702], ["N", 0.0, 0.0, 0.0702], ["N", 0.1667, 0.3333, 0.0702], ["N", 0.3333, 0.6667, 0.0702], ["N", 0.3333, 0.1667, 0.0702], ["N", 0.5, 0.5, 0.0702], ["N", 0.6667, 0.8333, 0.0702], ["N", 0.5, 0.0, 0.0702], ["N", 0.6667, 0.3333, 0.0702], ["N", 0.8333, 0.6667, 0.0702], ["N", 0.8333, 0.1667, 0.0702], ["Ga", 0.0, 0.5, 0.1127], ["Ga", 0.1667, 0.8333, 0.1127], ["Ga", 0.0, 0.0, 0.1127], ["Ga", 0.1667, 0.3333, 0.1127], ["Ga", 0.3333, 0.6667, 0.1127], ["Ga", 0.3333, 0.1667, 0.1127], ["Ga", 0.5, 0.5, 0.1127], ["Ga", 0.6667, 0.8333, 0.1127], ["Ga", 0.5, 0.0, 0.1127], ["Ga", 0.6667, 0.3333, 0.1127], ["Ga", 0.8333, 0.6667, 0.1127], ["Ga", 0.8333, 0.1667, 0.1127], ["N", 0.1667, 0.6667, 0.1266], ["N", 0.3333, 1.0, 0.1266], ["N", 0.1667, 0.1667, 0.1266], ["N", 0.3333, 0.5, 0.1266], ["N", 0.5, 0.8333, 0.1266], ["N", 0.5, 0.3333, 0.1266], ["N", 0.6667, 0.6667, 0.1266], ["N", 0.8333, 1.0, 0.1266], ["N", 0.6667, 0.1667, 0.1266], ["N", 0.8333, 0.5, 0.1266], ["N", 0.0, 0.8333, 0.1266], ["N", 1.0, 0.3333, 0.1266], ["Ga", 0.1667, 0.6667, 0.169], ["Ga", 0.3333, 1.0, 0.169], ["Ga", 0.1667, 0.1667, 0.169], ["Ga", 0.3333, 0.5, 0.169], ["Ga", 0.5, 0.8333, 0.169], ["Ga", 0.5, 0.3333, 0.169], ["Ga", 0.6667, 0.6667, 0.169], ["Ga", 0.8333, 1.0, 0.169], ["Ga", 0.6667, 0.1667, 0.169], ["Ga", 0.8333, 0.5, 0.169], ["Ga", 0.0, 0.8333, 0.169], ["Ga", 1.0, 0.3333, 0.169], ["N", 0.0, 0.5, 0.1829], ["N", 0.1667, 0.8333, 0.1829], ["N", 0.0, 0.0, 0.1829], ["N", 0.1667, 0.3333, 0.1829], ["N", 0.3333, 0.6667, 0.1829], ["N", 0.3333, 0.1667, 0.1829], ["N", 0.5, 0.5, 0.1829], ["N", 0.6667, 0.8333, 0.1829], ["N", 0.5, 0.0, 0.1829], ["N", 0.6667, 0.3333, 0.1829], ["N", 0.8333, 0.6667, 0.1829], ["N", 0.8333, 0.1667, 0.1829], ["Ga", 0.0, 0.5, 0.2254], ["Ga", 0.1667, 0.8333, 0.2254], ["Ga", 0.0, 0.0, 0.2254], ["Ga", 0.1667, 0.3333, 0.2254], ["Ga", 0.3333, 0.6667, 0.2254], ["Ga", 0.3333, 0.1667, 0.2254], ["Ga", 0.5, 0.5, 0.2254], ["Ga", 0.6667, 0.8333, 0.2254], ["Ga", 0.5, 0.0, 0.2254], ["Ga", 0.6667, 0.3333, 0.2254], ["Ga", 0.8333, 0.6667, 0.2254], ["Ga", 0.8333, 0.1667, 0.2254], ["N", 0.1667, 0.6667, 0.2392], ["N", 0.3333, 1.0, 0.2392], ["N", 0.1667, 0.1667, 0.2392], ["N", 0.3333, 0.5, 0.2392], ["N", 0.5, 0.8333, 0.2392], ["N", 0.5, 0.3333, 0.2392], ["N", 0.6667, 0.6667, 0.2392], ["N", 0.8333, 1.0, 0.2392], ["N", 0.6667, 0.1667, 0.2392], ["N", 0.8333, 0.5, 0.2392], ["N", 0.0, 0.8333, 0.2392], ["N", 1.0, 0.3333, 0.2392], ["H", 0.3333, 1.0, 0.2614], ["H", 0.1667, 0.1667, 0.2614], ["H", 0.3333, 0.5, 0.2614], ["H", 0.5, 0.8333, 0.2614], ["H", 0.6667, 0.6667, 0.2614], ["H", 0.6667, 0.1667, 0.2614], ["H", 0.8333, 0.5, 0.2614], ["H", 0.0, 0.8333, 0.2614], ["H", 1.0, 0.3333, 0.2614], ["O", 0.039, 0.4921, 0.6476], ["O", 0.3638, 0.5928, 0.8023], ["O", 0.076, 0.5948, 0.7985], ["Hf", 0.4569, 0.6015, 0.6778], ["O", 0.0047, 0.5184, 0.96], ["O", 0.802, 0.262, 0.7455], ["Hf", 0.6628, 0.4959, 0.6751], ["Hf", 0.6423, 0.1356, 0.9353], ["O", 0.7429, 0.4594, 0.7094], ["Hf", 0.2139, 0.681, 0.674], ["O", 0.9863, 0.864, 0.6992], ["O", 0.8055, 0.6487, 0.9601], ["Hf", 0.9612, 0.1677, 0.9343], ["Ge", 0.6248, 0.9601, 0.6734], ["O", 0.314, 0.6325, 0.9623], ["O", 0.2287, 0.6383, 0.8557], ["O", 0.2131, 0.1567, 0.7897], ["Hf", 0.9728, 0.6561, 0.9356], ["O", 0.684, 0.8611, 0.8159], ["Hf", 0.023, 0.7321, 0.791], ["O", 0.8146, 0.6721, 0.6501], ["O", 0.6652, 0.6855, 0.6921], ["O", 0.4384, 0.0697, 0.7788], ["Ge", 0.8514, 0.9392, 0.8268], ["O", 0.0477, 0.7464, 0.8634], ["Hf", 0.1527, 0.3541, 0.7205], ["O", 0.453, 0.1092, 0.8428], ["O", 0.6662, 0.8062, 0.9601], ["O", 0.675, 0.8549, 0.6477], ["O", 0.2821, 0.1984, 0.9141], ["O", 0.6361, 0.9449, 0.759], ["Hf", 0.8744, 0.5592, 0.8618], ["O", 0.2836, 0.4111, 0.7534], ["Ge", 0.3544, 0.9098, 0.7955], ["O", 0.0229, 0.3363, 0.9088], ["O", 0.7836, 0.1248, 0.907], ["O", 0.1006, 0.9089, 0.7569], ["O", 0.1989, 0.8744, 0.8109], ["O", 0.9804, 0.108, 0.7485], ["O", 0.8317, 0.1848, 0.6462], ["O", 0.3383, 0.641, 0.6461], ["O", 0.1464, 0.6661, 0.9147], ["O", 0.1537, 0.3558, 0.8593], ["O", 0.6353, 0.296, 0.9586], ["O", 0.9484, 0.1121, 0.8402], ["Hf", 0.1728, 0.5081, 0.9357], ["Hf", 0.2384, 0.788, 0.8813], ["Ge", 0.6591, 0.6605, 0.9455], ["O", 0.4692, 0.4502, 0.7036], ["O", 0.5178, 0.1792, 0.9091], ["O", 0.237, 0.9704, 0.8934], ["Hf", 0.3631, 0.1763, 0.874], ["O", 0.9572, 0.6375, 0.7506], ["Ge", 0.1538, 0.1579, 0.6626], ["O", 0.3273, 0.1502, 0.963], ["O", 0.6559, 0.6705, 0.9077], ["O", 0.6329, 0.3709, 0.8106], ["O", 0.7868, 0.9903, 0.6932], ["O", 0.0847, 0.4649, 0.7444], ["O", 0.6787, 0.5539, 0.853], ["O", 0.1489, 0.1927, 0.6985], ["Hf", 0.5288, 0.7597, 0.7889], ["Hf", 0.4689, 0.298, 0.9354], ["O", 0.6678, 0.3657, 0.648], ["O", 0.1675, 0.0821, 0.8541], ["Hf", 0.165, 0.2353, 0.8279], ["O", 0.8971, 0.3986, 0.8573], ["O", 0.3038, 0.174, 0.6482], ["O", 0.6132, 0.6118, 0.786], ["O", 0.5335, 0.0068, 0.6495], ["Ge", 0.064, 0.0395, 0.7698], ["O", 0.0033, 0.0077, 0.6478], ["Hf", 0.1765, 0.5015, 0.7844], ["O", 0.5065, 0.5079, 0.6471], ["Hf", 0.8338, 0.8439, 0.6744], ["O", 0.125, 0.2974, 0.6471], ["O", 0.9506, 0.9233, 0.7976], ["O", 0.0343, 0.6094, 0.698], ["O", 0.1838, 0.799, 0.6482], ["O", 0.9926, 0.8298, 0.917], ["O", 0.852, 0.8376, 0.8552], ["Ge", 0.5615, 0.5541, 0.8797], ["O", 0.4482, 0.9028, 0.8791], ["O", 0.3482, 0.7894, 0.7693], ["O", 0.3719, 0.2978, 0.8355], ["O", 0.4776, 0.7918, 0.689], ["O", 0.4832, 0.3357, 0.7636], ["Hf", 0.1515, 0.0136, 0.9365], ["O", 0.315, 0.5369, 0.9057], ["Hf", 0.4844, 0.4934, 0.746], ["Hf", 0.461, 0.8533, 0.7302], ["O", 0.0119, 0.0611, 0.9054], ["O", 0.5115, 0.9899, 0.9597], ["O", 0.961, 0.3143, 0.6985], ["O", 0.4727, 0.8921, 0.8185], ["O", 0.5199, 0.4922, 0.9579], ["Hf", 0.9001, 0.4501, 0.7272], ["O", 0.7138, 0.1096, 0.851], ["O", 0.2569, 0.5185, 0.695], ["O", 0.8564, 0.6334, 0.816], ["O", 0.4941, 0.3865, 0.8931], ["O", 0.8439, 0.5445, 0.9034], ["Hf", 0.902, 0.234, 0.8706], ["O", 0.4566, 0.5849, 0.8566], ["O", 0.6016, 0.0339, 0.7088], ["O", 0.1331, 0.8415, 0.9604], ["O", 0.4917, 0.6895, 0.7442], ["O", 0.8143, 0.1653, 0.9618], ["O", 0.0889, 0.3187, 0.8005], ["Ge", 0.9799, 0.3221, 0.6607], ["Hf", 0.0245, 0.9223, 0.8779], ["Hf", 0.7843, 0.0873, 0.734], ["O", 0.2751, 0.8239, 0.7109], ["Ge", 0.2829, 0.527, 0.8688], ["O", 0.1272, 0.3265, 0.9593], ["Hf", 0.4381, 0.2279, 0.799], ["Ge", 0.5373, 0.0097, 0.8499], ["O", 0.0154, 0.0389, 0.9614], ["Hf", 0.0792, 0.7876, 0.7209], ["Ge", 0.6725, 0.5413, 0.813]]}, "structure_after_r2scan": {"lattice_angstrom": [[9.567, 5.524, 0.0], [-9.567, 5.524, 0.0], [0.0, 0.0, 46.098]], "sites_fractional": [["Ga", 0.0054, 0.5033, 0.6077], ["Ga", 0.1712, 0.8326, 0.61], ["Ga", 0.0008, 0.0006, 0.6069], ["Ga", 0.1658, 0.3329, 0.6057], ["Ga", 0.3363, 0.6659, 0.6071], ["Ga", 0.3343, 0.1682, 0.6089], ["Ga", 0.5022, 0.4999, 0.6076], ["Ga", 0.6661, 0.8348, 0.6077], ["Ga", 0.5053, 0.0012, 0.6103], ["Ga", 0.6677, 0.3346, 0.6101], ["Ga", 0.8335, 0.6663, 0.6101], ["Ga", 0.831, 0.1672, 0.6067], ["N", 0.17, 0.6673, 0.5939], ["N", 0.337, 0.0015, 0.5963], ["N", 0.1669, 0.1664, 0.5938], ["N", 0.3339, 0.4972, 0.594], ["N", 0.5009, 0.8345, 0.5941], ["N", 0.5006, 0.3327, 0.5947], ["N", 0.6692, 0.6689, 0.5946], ["N", 0.8345, 0.0014, 0.5942], ["N", 0.6662, 0.1693, 0.5944], ["N", 0.8374, 0.5025, 0.5956], ["N", 0.0026, 0.8328, 0.5959], ["N", 1.0, 0.3343, 0.5937], ["Ga", 0.167, 0.6669, 0.5521], ["Ga", 0.3342, 0.0001, 0.5533], ["Ga", 0.1671, 0.1665, 0.5518], ["Ga", 0.3339, 0.4999, 0.5518], ["Ga", 0.5002, 0.8341, 0.5522], ["Ga", 0.5002, 0.3329, 0.5526], ["Ga", 0.6674, 0.6672, 0.5524], ["Ga", 0.8334, 0.0001, 0.552], ["Ga", 0.6657, 0.1671, 0.5525], ["Ga", 0.8335, 0.5003, 0.553], ["Ga", 0.0003, 0.8324, 0.553], ["Ga", 0.9997, 0.3337, 0.5516], ["N", 0.0, 0.5, 0.5384], ["N", 0.1667, 0.8333, 0.5384], ["N", 0.0, 0.0, 0.5384], ["N", 0.1667, 0.3333, 0.5384], ["N", 0.3333, 0.6667, 0.5384], ["N", 0.3333, 0.1667, 0.5384], ["N", 0.5, 0.5, 0.5384], ["N", 0.6667, 0.8333, 0.5384], ["N", 0.5, 0.0, 0.5384], ["N", 0.6667, 0.3333, 0.5384], ["N", 0.8333, 0.6667, 0.5384], ["N", 0.8333, 0.1667, 0.5384], ["Ga", 0.0, 0.5, 0.496], ["Ga", 0.1667, 0.8333, 0.496], ["Ga", 0.0, 0.0, 0.496], ["Ga", 0.1667, 0.3333, 0.496], ["Ga", 0.3333, 0.6667, 0.496], ["Ga", 0.3333, 0.1667, 0.496], ["Ga", 0.5, 0.5, 0.496], ["Ga", 0.6667, 0.8333, 0.496], ["Ga", 0.5, 0.0, 0.496], ["Ga", 0.6667, 0.3333, 0.496], ["Ga", 0.8333, 0.6667, 0.496], ["Ga", 0.8333, 0.1667, 0.496], ["N", 0.1667, 0.6667, 0.4821], ["N", 0.3333, 1.0, 0.4821], ["N", 0.1667, 0.1667, 0.4821], ["N", 0.3333, 0.5, 0.4821], ["N", 0.5, 0.8333, 0.4821], ["N", 0.5, 0.3333, 0.4821], ["N", 0.6667, 0.6667, 0.4821], ["N", 0.8333, 1.0, 0.4821], ["N", 0.6667, 0.1667, 0.4821], ["N", 0.8333, 0.5, 0.4821], ["N", 0.0, 0.8333, 0.4821], ["N", 1.0, 0.3333, 0.4821], ["Ga", 0.1667, 0.6667, 0.4396], ["Ga", 0.3333, 1.0, 0.4396], ["Ga", 0.1667, 0.1667, 0.4396], ["Ga", 0.3333, 0.5, 0.4396], ["Ga", 0.5, 0.8333, 0.4396], ["Ga", 0.5, 0.3333, 0.4396], ["Ga", 0.6667, 0.6667, 0.4396], ["Ga", 0.8333, 1.0, 0.4396], ["Ga", 0.6667, 0.1667, 0.4396], ["Ga", 0.8333, 0.5, 0.4396], ["Ga", 0.0, 0.8333, 0.4396], ["Ga", 1.0, 0.3333, 0.4396], ["N", 0.0, 0.5, 0.4257], ["N", 0.1667, 0.8333, 0.4257], ["N", 0.0, 0.0, 0.4257], ["N", 0.1667, 0.3333, 0.4257], ["N", 0.3333, 0.6667, 0.4257], ["N", 0.3333, 0.1667, 0.4257], ["N", 0.5, 0.5, 0.4257], ["N", 0.6667, 0.8333, 0.4257], ["N", 0.5, 0.0, 0.4257], ["N", 0.6667, 0.3333, 0.4257], ["N", 0.8333, 0.6667, 0.4257], ["N", 0.8333, 0.1667, 0.4257], ["Ga", 0.0, 0.5, 0.3833], ["Ga", 0.1667, 0.8333, 0.3833], ["Ga", 0.0, 0.0, 0.3833], ["Ga", 0.1667, 0.3333, 0.3833], ["Ga", 0.3333, 0.6667, 0.3833], ["Ga", 0.3333, 0.1667, 0.3833], ["Ga", 0.5, 0.5, 0.3833], ["Ga", 0.6667, 0.8333, 0.3833], ["Ga", 0.5, 0.0, 0.3833], ["Ga", 0.6667, 0.3333, 0.3833], ["Ga", 0.8333, 0.6667, 0.3833], ["Ga", 0.8333, 0.1667, 0.3833], ["N", 0.1667, 0.6667, 0.3694], ["N", 0.3333, 1.0, 0.3694], ["N", 0.1667, 0.1667, 0.3694], ["N", 0.3333, 0.5, 0.3694], ["N", 0.5, 0.8333, 0.3694], ["N", 0.5, 0.3333, 0.3694], ["N", 0.6667, 0.6667, 0.3694], ["N", 0.8333, 1.0, 0.3694], ["N", 0.6667, 0.1667, 0.3694], ["N", 0.8333, 0.5, 0.3694], ["N", 0.0, 0.8333, 0.3694], ["N", 1.0, 0.3333, 0.3694], ["H", 0.3333, 1.0, 0.3473], ["H", 0.1667, 0.1667, 0.3473], ["H", 0.3333, 0.5, 0.3473], ["H", 0.5, 0.8333, 0.3473], ["H", 0.6667, 0.6667, 0.3473], ["H", 0.6667, 0.1667, 0.3473], ["H", 0.8333, 0.5, 0.3473], ["H", 0.0, 0.8333, 0.3473], ["H", 1.0, 0.3333, 0.3473], ["Ga", 0.0014, 0.5021, 0.9997], ["Ga", 0.1659, 0.8351, 0.9996], ["Ga", 0.9995, 0.0037, 0.0006], ["Ga", 0.1634, 0.3327, 0.9993], ["Ga", 0.3333, 0.6665, 0.0006], ["Ga", 0.3327, 0.1641, 0.0028], ["Ga", 0.4986, 0.4987, 0.0007], ["Ga", 0.6651, 0.8331, 0.0002], ["Ga", 0.4989, 0.9968, 0.9988], ["Ga", 0.6653, 0.3297, 0.9992], ["Ga", 0.8309, 0.6664, 0.0016], ["Ga", 0.8302, 0.1677, 0.0016], ["N", 0.1661, 0.6693, 0.0141], ["N", 0.3337, 0.9971, 0.0143], ["N", 0.167, 0.169, 0.0146], ["N", 0.3322, 0.496, 0.0139], ["N", 0.5002, 0.8327, 0.014], ["N", 0.5014, 0.3341, 0.0138], ["N", 0.6639, 0.6649, 0.0143], ["N", 0.8315, 0.0001, 0.014], ["N", 0.6629, 0.1652, 0.0145], ["N", 0.8313, 0.4984, 0.0131], ["N", 0.9969, 0.8346, 0.0139], ["N", 0.9988, 0.3351, 0.0142], ["Ga", 0.1666, 0.6673, 0.0561], ["Ga", 0.3337, 0.9987, 0.0563], ["Ga", 0.1665, 0.1676, 0.0565], ["Ga", 0.3329, 0.499, 0.0561], ["Ga", 0.5, 0.8336, 0.0561], ["Ga", 0.5009, 0.3339, 0.0563], ["Ga", 0.6661, 0.6666, 0.0566], ["Ga", 0.833, 0.9998, 0.0563], ["Ga", 0.6656, 0.1662, 0.0563], ["Ga", 0.8331, 0.4992, 0.0559], ["Ga", 0.0, 0.8339, 0.0563], ["Ga", 0.0002, 0.334, 0.0563], ["N", 0.0, 0.5, 0.0702], ["N", 0.1667, 0.8333, 0.0702], ["N", 0.0, 0.0, 0.0702], ["N", 0.1667, 0.3333, 0.0702], ["N", 0.3333, 0.6667, 0.0702], ["N", 0.3333, 0.1667, 0.0702], ["N", 0.5, 0.5, 0.0702], ["N", 0.6667, 0.8333, 0.0702], ["N", 0.5, 0.0, 0.0702], ["N", 0.6667, 0.3333, 0.0702], ["N", 0.8333, 0.6667, 0.0702], ["N", 0.8333, 0.1667, 0.0702], ["Ga", 0.0, 0.5, 0.1127], ["Ga", 0.1667, 0.8333, 0.1127], ["Ga", 0.0, 0.0, 0.1127], ["Ga", 0.1667, 0.3333, 0.1127], ["Ga", 0.3333, 0.6667, 0.1127], ["Ga", 0.3333, 0.1667, 0.1127], ["Ga", 0.5, 0.5, 0.1127], ["Ga", 0.6667, 0.8333, 0.1127], ["Ga", 0.5, 0.0, 0.1127], ["Ga", 0.6667, 0.3333, 0.1127], ["Ga", 0.8333, 0.6667, 0.1127], ["Ga", 0.8333, 0.1667, 0.1127], ["N", 0.1667, 0.6667, 0.1266], ["N", 0.3333, 1.0, 0.1266], ["N", 0.1667, 0.1667, 0.1266], ["N", 0.3333, 0.5, 0.1266], ["N", 0.5, 0.8333, 0.1266], ["N", 0.5, 0.3333, 0.1266], ["N", 0.6667, 0.6667, 0.1266], ["N", 0.8333, 1.0, 0.1266], ["N", 0.6667, 0.1667, 0.1266], ["N", 0.8333, 0.5, 0.1266], ["N", 0.0, 0.8333, 0.1266], ["N", 1.0, 0.3333, 0.1266], ["Ga", 0.1667, 0.6667, 0.169], ["Ga", 0.3333, 1.0, 0.169], ["Ga", 0.1667, 0.1667, 0.169], ["Ga", 0.3333, 0.5, 0.169], ["Ga", 0.5, 0.8333, 0.169], ["Ga", 0.5, 0.3333, 0.169], ["Ga", 0.6667, 0.6667, 0.169], ["Ga", 0.8333, 1.0, 0.169], ["Ga", 0.6667, 0.1667, 0.169], ["Ga", 0.8333, 0.5, 0.169], ["Ga", 0.0, 0.8333, 0.169], ["Ga", 1.0, 0.3333, 0.169], ["N", 0.0, 0.5, 0.1829], ["N", 0.1667, 0.8333, 0.1829], ["N", 0.0, 0.0, 0.1829], ["N", 0.1667, 0.3333, 0.1829], ["N", 0.3333, 0.6667, 0.1829], ["N", 0.3333, 0.1667, 0.1829], ["N", 0.5, 0.5, 0.1829], ["N", 0.6667, 0.8333, 0.1829], ["N", 0.5, 0.0, 0.1829], ["N", 0.6667, 0.3333, 0.1829], ["N", 0.8333, 0.6667, 0.1829], ["N", 0.8333, 0.1667, 0.1829], ["Ga", 0.0, 0.5, 0.2254], ["Ga", 0.1667, 0.8333, 0.2254], ["Ga", 0.0, 0.0, 0.2254], ["Ga", 0.1667, 0.3333, 0.2254], ["Ga", 0.3333, 0.6667, 0.2254], ["Ga", 0.3333, 0.1667, 0.2254], ["Ga", 0.5, 0.5, 0.2254], ["Ga", 0.6667, 0.8333, 0.2254], ["Ga", 0.5, 0.0, 0.2254], ["Ga", 0.6667, 0.3333, 0.2254], ["Ga", 0.8333, 0.6667, 0.2254], ["Ga", 0.8333, 0.1667, 0.2254], ["N", 0.1667, 0.6667, 0.2392], ["N", 0.3333, 1.0, 0.2392], ["N", 0.1667, 0.1667, 0.2392], ["N", 0.3333, 0.5, 0.2392], ["N", 0.5, 0.8333, 0.2392], ["N", 0.5, 0.3333, 0.2392], ["N", 0.6667, 0.6667, 0.2392], ["N", 0.8333, 1.0, 0.2392], ["N", 0.6667, 0.1667, 0.2392], ["N", 0.8333, 0.5, 0.2392], ["N", 0.0, 0.8333, 0.2392], ["N", 1.0, 0.3333, 0.2392], ["H", 0.3333, 1.0, 0.2614], ["H", 0.1667, 0.1667, 0.2614], ["H", 0.3333, 0.5, 0.2614], ["H", 0.5, 0.8333, 0.2614], ["H", 0.6667, 0.6667, 0.2614], ["H", 0.6667, 0.1667, 0.2614], ["H", 0.8333, 0.5, 0.2614], ["H", 0.0, 0.8333, 0.2614], ["H", 1.0, 0.3333, 0.2614], ["O", 0.0406, 0.493, 0.6481], ["O", 0.378, 0.61, 0.8023], ["O", 0.093, 0.6132, 0.7981], ["Hf", 0.4621, 0.608, 0.6777], ["O", 0.0113, 0.5272, 0.9599], ["O", 0.8084, 0.2725, 0.7459], ["Hf", 0.6637, 0.4961, 0.6754], ["Hf", 0.649, 0.1421, 0.9351], ["O", 0.7489, 0.4678, 0.71], ["Hf", 0.2175, 0.686, 0.6743], ["O", 0.9915, 0.8692, 0.6996], ["O", 0.8144, 0.6578, 0.9601], ["Hf", 0.9688, 0.1763, 0.9341], ["Ge", 0.634, 0.9666, 0.673], ["O", 0.3229, 0.6385, 0.9626], ["O", 0.2429, 0.6532, 0.8563], ["O", 0.2265, 0.1712, 0.7897], ["Hf", 0.9824, 0.667, 0.935], ["O", 0.6979, 0.8826, 0.8158], ["Hf", 0.0376, 0.7484, 0.7909], ["O", 0.8171, 0.6737, 0.6503], ["O", 0.6704, 0.6876, 0.6929], ["O", 0.4556, 0.089, 0.779], ["Ge", 0.8653, 0.9547, 0.8262], ["O", 0.0631, 0.7607, 0.8632], ["Hf", 0.1612, 0.3619, 0.7211], ["O", 0.4675, 0.125, 0.8432], ["O", 0.6729, 0.8135, 0.9606], ["O", 0.6781, 0.8543, 0.6478], ["O", 0.293, 0.2109, 0.9141], ["O", 0.6497, 0.9593, 0.7582], ["Hf", 0.8901, 0.5734, 0.8611], ["O", 0.2971, 0.4281, 0.7531], ["Ge", 0.3687, 0.928, 0.7953], ["O", 0.033, 0.3468, 0.9088], ["O", 0.7941, 0.1369, 0.9069], ["O", 0.1149, 0.9244, 0.7563], ["O", 0.2129, 0.8928, 0.8106], ["O", 0.9971, 0.1275, 0.7482], ["O", 0.8343, 0.1861, 0.6467], ["O", 0.3438, 0.6488, 0.6463], ["O", 0.1583, 0.6787, 0.9151], ["O", 0.1705, 0.3705, 0.8596], ["O", 0.6435, 0.3025, 0.9587], ["O", 0.9631, 0.1265, 0.8401], ["Hf", 0.1814, 0.5176, 0.9357], ["Hf", 0.2519, 0.8019, 0.8819], ["Ge", 0.6674, 0.6692, 0.9456], ["O", 0.4729, 0.4554, 0.7036], ["O", 0.5268, 0.1893, 0.9091], ["O", 0.2481, 0.9831, 0.8939], ["Hf", 0.3756, 0.19, 0.8742], ["O", 0.9669, 0.6503, 0.7509], ["Ge", 0.1579, 0.1613, 0.6628], ["O", 0.3356, 0.1596, 0.9631], ["O", 0.669, 0.6834, 0.9079], ["O", 0.6493, 0.3892, 0.8106], ["O", 0.795, 0.9944, 0.6929], ["O", 0.0913, 0.4719, 0.7446], ["O", 0.6934, 0.5689, 0.8532], ["O", 0.1582, 0.2009, 0.6985], ["Hf", 0.543, 0.7765, 0.7889], ["Hf", 0.4784, 0.3074, 0.9355], ["O", 0.6696, 0.3658, 0.6484], ["O", 0.1809, 0.0956, 0.8543], ["Hf", 0.1791, 0.25, 0.8281], ["O", 0.9145, 0.4138, 0.8576], ["O", 0.3073, 0.1767, 0.6482], ["O", 0.6295, 0.6311, 0.7863], ["O", 0.5388, 0.0086, 0.6492], ["Ge", 0.079, 0.0554, 0.7693], ["O", 0.0065, 0.0106, 0.6481], ["Hf", 0.1914, 0.5169, 0.784], ["O", 0.5105, 0.5125, 0.6472], ["Hf", 0.838, 0.8453, 0.6748], ["O", 0.1272, 0.2993, 0.6471], ["O", 0.9628, 0.939, 0.7966], ["O", 0.0399, 0.6162, 0.6987], ["O", 0.1841, 0.8015, 0.6483], ["O", 0.0036, 0.8407, 0.9165], ["O", 0.8661, 0.8511, 0.8541], ["Ge", 0.5758, 0.5669, 0.8799], ["O", 0.4623, 0.9188, 0.8793], ["O", 0.3617, 0.8079, 0.7689], ["O", 0.3859, 0.3133, 0.8359], ["O", 0.4899, 0.8003, 0.6894], ["O", 0.4954, 0.3555, 0.7645], ["Hf", 0.1613, 0.0235, 0.9361], ["O", 0.3263, 0.55, 0.9061], ["Hf", 0.4986, 0.5102, 0.7454], ["Hf", 0.4736, 0.8669, 0.7298], ["O", 0.0229, 0.0723, 0.9052], ["O", 0.5165, 0.9969, 0.9595], ["O", 0.9657, 0.316, 0.6991], ["O", 0.4845, 0.9077, 0.8186], ["O", 0.5294, 0.5003, 0.9582], ["Hf", 0.907, 0.4613, 0.7283], ["O", 0.7274, 0.1258, 0.8508], ["O", 0.2622, 0.5259, 0.695], ["O", 0.8719, 0.6497, 0.816], ["O", 0.5076, 0.3996, 0.8935], ["O", 0.8557, 0.558, 0.9026], ["Hf", 0.9149, 0.2471, 0.8704], ["O", 0.4713, 0.5997, 0.8571], ["O", 0.6141, 0.0467, 0.7078], ["O", 0.1403, 0.8509, 0.9607], ["O", 0.5021, 0.7031, 0.7444], ["O", 0.8193, 0.1693, 0.9618], ["O", 0.1049, 0.337, 0.8011], ["Ge", 0.9831, 0.3234, 0.6613], ["Hf", 0.0363, 0.9345, 0.8774], ["Hf", 0.796, 0.1021, 0.7331], ["O", 0.2832, 0.8299, 0.7104], ["Ge", 0.2977, 0.5421, 0.869], ["O", 0.1331, 0.3346, 0.9595], ["Hf", 0.4538, 0.2453, 0.7995], ["Ge", 0.5509, 0.0244, 0.8499], ["O", 0.0227, 0.0467, 0.9612], ["Hf", 0.0894, 0.7976, 0.721], ["Ge", 0.6876, 0.5593, 0.8131]]}, "definitions": "The barrier for holes is the channel's valence edge less the insulator's, and that for electrons is the insulator's conduction edge less the channel's. By our own rule, the glass's valence edge passes over one filled level for every 20 anions, which in oxides usually puts it 0.2 to 0.7 eV under the highest, and with nitrogen can put it further. Its conduction edge passes over up to as many empty levels that are spread over fewer than ten atoms.", "run_times": ["r²SCAN and HSE06 on the channel's crystal (4 atoms): 11 s on 16 vCPUs (Intel Xeon).", "melt, quench and vibrations of the glass with PET-MAD, 6 runs (102 atoms): 838 to 933 s each on 4 vCPUs (Intel Xeon).", "r²SCAN relaxation of the glass in the DFT code, 6 runs (102 atoms): 213 to 309 s each on 16 vCPUs (AMD EPYC).", "levels of the glass in the DFT code, once with HSE06 and twice with dielectric-dependent PBE0, 6 runs (102 atoms): 456 to 827 s each on 16 vCPUs (AMD EPYC, Intel Xeon).", "melt and quench of the insulator on the channel with PET-MAD, 10 runs (288 atoms): 649 to 4,787 s each on 16 vCPUs (AMD EPYC, Intel Xeon).", "r²SCAN relaxation of the stack in the DFT code, 10 runs (378 atoms): 371 to 829 s each on 16 vCPUs (AMD EPYC, Intel Xeon)."]}